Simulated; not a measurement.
{"formula": "Ag2Au9Zn4", "space_group": "P-3m1", "property": "orbital make-up of the electronic states", "method": {"name": "r²SCAN, with Löwdin's projections of the states", "program": "our DFT code", "known_error": "In our tests on 61 crystals, our DFT code and VASP agreed within 0.05 eV on a centre and 1 point on a share nine times in ten, but another choice of orbitals often changes a share by 10 to 60% of itself, and typically moves a centre by 0.1 eV, or by 0.3 for an early metal's d and 0.7 for a metal's p."}, "notes": ["Our DFT code projects the states on free atoms' orbitals, made orthogonal by Löwdin's method, and our own script averages over energy, so counts and shares are approximate.", "A shell's centre is the mean energy of the middle 80% of its filled states, over all its element's atoms, and its marks are the means around their 10% and 90% points. Its count includes its share of the bonds, so a formally empty shell has one too.", "In our tests against measurement (in arXiv:1505.05245 and arXiv:2007.11150), r²SCAN put the d states of Zn and Cd 1.6 to 3.2 eV too high.", "Energies are from the Fermi level, and states are counted down to −12 eV, or −17 for Zn 3d. A shell may have gaps between its marks, so its centre is a mean and needn't be a level. Weight in a distant band can pull a mark far out, and the centre too.", "Densities of states are of both spins, and are converged to about 5%, except beside narrow peaks and in dips. Those at the Fermi level are averaged over about 0.1 eV, so beside a steep edge they take in its tail.", "These states are calculated without spin–orbit coupling, which would split Au 5d."], "caution": "Some of these results are doubtful; see the notes after them.", "structure": {"cell": {"a": 4.396, "c": 15.719}, "sites": [["Ag", "2d", "1/3", "2/3", 0.2661], ["Au", "1a", 0, 0, 0], ["Au", "2c", 0, 0, 0.1793], ["Au", "2c", 0, 0, 0.3571], ["Au", "2d", "1/3", "2/3", 0.0801], ["Au", "2d", "1/3", "2/3", 0.4504], ["Zn", "2d", "1/3", "2/3", 0.6174], ["Zn", "2d", "1/3", "2/3", 0.8743]], "relaxed_in": "r²SCAN", "starting_structure": "a calculated one from the Alexandria database"}, "values": {"filled_shells": {"Ag 4d": {"electrons_per_atom": 9.9, "centre_eV": -4.51, "lower_mark_eV": -6.0, "upper_mark_eV": -3.2}, "Au 5d": {"electrons_per_atom": 9.8, "centre_eV": -4.66, "lower_mark_eV": -6.6, "upper_mark_eV": -3.0}, "Zn 3d": {"electrons_per_atom": 10.0, "centre_eV": -7.71, "lower_mark_eV": -8.0, "upper_mark_eV": -6.5}}, "states_at_the_fermi_level_per_eV_per_atom": 0.28, "mean_states_per_eV_per_atom_in_ranges_from_the_fermi_level": {"−1.5 to 0 eV": 0.27, "−0.3 to 0 eV": 0.29, "0 to 0.3 eV": 0.27, "0 to 1.5 eV": 0.27}, "shares_at_the_fermi_level_percent": {"Au 5d": 15, "Ag 4d": 2, "Zn 3d": 1, "the rest": 83}, "states_at_the_fermi_level_per_eV_per_atom_of_its_element": {"Ag 4d": 0.043, "Au 5d": 0.069, "Zn 3d": 0.005}}, "ground_state": {"method": "r²SCAN", "program": "our DFT code", "energy_above_hull_meV_per_atom": 64, "magnetic_order": "none"}, "notes_on_the_results": {"notes": ["Within 1.5 eV of the Fermi level the density of states, per eV and atom and averaged over about 0.1 eV, is highest (0.31) at −1.25 eV. Within 1.5 eV of the Fermi level it is lowest (0.22) at the lower end of that range.", "The rest of the states lies in shells that aren't named, such as most elements' outer s, or in no orbital, as between the atoms. At the Fermi level it is so large that the named shells are a poor description. Most metals' empty p shells aren't projected on, so their neighbours' counts and shares take in part of that weight.", "The remaining notes are on the crystal's structure and ground state.", "The crystal's relaxation moved far from the starting structure."]}, "run_times": {"this_property": ["Our DFT code, r²SCAN single point with density of states (15 atoms, 243 k-points, 1,445-point k-mesh for the density of states): 53 s on 16 vCPUs (Intel Xeon)."]}}